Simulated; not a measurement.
{"formula": "La2CoGeO6", "space_group": "P2_1/c", "property": "orbital make-up of the electronic states", "method": {"name": "r²SCAN+U (U = 2.3 eV on Co), with Löwdin's projections of the states", "program": "our DFT code", "known_error": "In our tests on eleven compounds of Cr to Ni, VASP's U, which acts on other orbitals than our DFT code's, gave the d states 1 to 9 points more of the valence edge, in one made the lowest empty state another band's, and moved the d states' centre up by up to 0.4 eV and the anion's p down by up to 0.6 in the five where those were compared, while another choice of orbitals often changes a share by 10 to 60% of itself."}, "notes": ["Our DFT code projects the states on free atoms' orbitals, made orthogonal by Löwdin's method, and our own script averages over energy, so counts and shares are approximate.", "A shell's centre is the mean energy of the middle 80% of its filled states, over all its element's atoms, and its marks are the means around their 10% and 90% points. Its count includes its share of the bonds, so a formally empty shell has one too.", "What a shell has below the lowest energy that is counted, as in the 2s bands of N, O and F, is left out, so its count can be short.", "Energies are from the valence-band top, and states are counted down to −12 eV, or −17 for Ge 4s. A shell may have gaps between its marks, so its centre is a mean and needn't be a level. Weight in a distant band can pull a mark far out, and the centre too.", "The U lowers the filled states of the shell that it acts on and raises the empty ones, so these figures depend on its size.", "The shares of the highest filled and the lowest empty state are means over any states that are degenerate with them. Those within 0.3 eV can differ, since a flatter band nearby can outweigh that state.", "The rest of the states lies in shells that aren't named, such as most elements' outer s, or in no orbital, as between the atoms. Most metals' empty p shells aren't projected on, so their neighbours' counts and shares take in part of that weight.", "The d shell of La is wide enough to take in part of the neighbours' states, so its weight in the filled states can be too high.", "The f shell of La is empty in the free atom, so its count is mixed in from other states, and its weight in the filled states depends much on the projection.", "r²SCAN puts the empty f levels of La too low, so their share of the lowest empty states can be too high.", "The remaining notes are on the crystal's structure and ground state.", "In our tests on oxides, the gap in r²SCAN with a U missed measured ones by 0.5 eV on average, and was about as often too wide as too narrow.", "r²SCAN+U can choose the wrong magnetic order, or give one to a crystal that really has none."], "caution": "The crystal's structure or ground state is in some doubt; see the notes after the results.", "structure": {"cell": {"a": 5.538, "b": 5.543, "c": 9.548, "beta": 125.14}, "sites": [["La", "4e", 0.2569, 0.0307, 0.7504], ["Co", "2a", 0, 0, 0], ["Ge", "2d", 0.5, 0, 0.5], ["O", "4e", 0.1887, 0.0123, 0.2625], ["O", "4e", 0.2722, 0.7087, 0.0386], ["O", "4e", 0.3344, 0.2307, 0.0404]], "relaxed_in": "r²SCAN+U (U = 2.3 eV on Co)", "starting_structure": "a calculated one from the Alexandria database"}, "values": {"filled_shells": {"La 5d": {"electrons_per_atom": 1.1, "centre_eV": -3.21, "lower_mark_eV": -5.4, "upper_mark_eV": -1.5}, "La 4f": {"electrons_per_atom": 0.2, "centre_eV": -2.29, "lower_mark_eV": -4.7, "upper_mark_eV": -1.0}, "Co 3d": {"electrons_per_atom": 7.2, "centre_eV": -2.6, "lower_mark_eV": -5.2, "upper_mark_eV": -0.2}, "Ge 4s": {"electrons_per_atom": 0.6, "centre_eV": -8.02, "lower_mark_eV": -9.4, "upper_mark_eV": -5.3}, "Ge 4p": {"electrons_per_atom": 0.9, "centre_eV": -5.1, "lower_mark_eV": -6.0, "upper_mark_eV": -2.7}, "O 2p": {"electrons_per_atom": 4.9, "centre_eV": -2.79, "lower_mark_eV": -5.6, "upper_mark_eV": -1.1}}, "shares_within_0.3_eV_of_the_valence_band_top_percent": {"Co 3d": 60, "O 2p": 36, "La 5d": 1, "La 4f": 1, "the rest": 1}, "shares_within_0.3_eV_of_the_conduction_band_bottom_percent": {"Co 3d": 87, "O 2p": 5, "La 4f": 4, "La 5d": 3, "Ge 4s": 1, "the rest": 1}, "shares_of_the_highest_filled_state_percent": {"Co 3d": 51, "O 2p": 46, "La 5d": 1, "the rest": 1}, "shares_of_the_lowest_empty_state_percent": {"Co 3d": 87, "O 2p": 4, "La 4f": 3, "La 5d": 3, "Ge 4s": 1, "the rest": 2}}, "ground_state": {"method": "r²SCAN+U", "program": "our DFT code", "energy_above_hull_meV_per_atom": 0, "magnetic_order": "antiferromagnetic"}, "notes_on_the_results": {"notes": ["The remaining notes are on the crystal's structure and ground state.", "The electrons with a U may settle in several states, and this is the lowest that a search found in this cell."]}, "run_times": {"this_property": ["Our DFT code, r²SCAN+U single point with density of states (40 atoms, 4×4×4 k-mesh, 7×7×7 k-mesh for the density of states, spin-polarised): 7.5 min on 16 vCPUs (AMD EPYC)."]}}